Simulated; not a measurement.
{"formula": "ZrO2", "space_group": "P4_2/nmc", "property": "a dopant's or impurity's charge states, levels and formation energy", "of": {"defect": "Ca on Zr's site"}, "series": ["Guests on Zr's site in ZrO2 (P4_2/nmc)", "Ca on Zr's site in different crystals"], "results": {"r²SCAN": {"method": {"name": "r²SCAN supercell at one k-point, searched from several starting structures in PBEsol, corrected for its size, and set against HSE06's band edges, with the energies of the states that are stable or nearly so from a larger supercell of 144 atoms", "program": "VASP 6.6.1 for the supercells and the alignment of the band edges, and our DFT code for the host's permittivities, gap in HSE06 and competing phases, with our own scripts for the search, the relaxations and the size correction", "known_error": "As it's run here, against 16 measured levels of s and p elements on a site (12 in Si or Ge), this method was 0.09 eV off on average, or 7% of the gap (34% at worst), where guessing mid-gap is 31% off. That passed our mark. It gave no value for 2 more. The tests of the method as it's run here weren't blind: the calculation, and our rules for which values count, were refined after results on those cases had been seen, though nothing was fitted to them. Formation energies were checked only for 8 interstitial 3d metals in Si, and were 0.43 eV (16%) from measured ones on average, and mostly too low.", "formation_energies": "They are VASP's, all lowered by 0.10 eV, which is our DFT code's difference from it on single points at a charge of −2, each with its own elements. That is because VASP's PAW files here are lighter."}, "values": {"host_band_gap_in_HSE06_eV": 5.71, "stable_charges": [0, -2], "further_charges_may_be_stable": true, "transition_levels": [{"charges": "0/-2", "above_valence_band_eV": 1.5, "below_conduction_band_eV": 4.21}], "formation_energy_with_fermi_level_at_valence_band_top_eV": {"0": 2.68, "-2": 5.67}, "formation_energy_with_fermi_level_in_mid_gap_eV": -0.03, "growth_for_these_energies": {"favours_the_defect": "most", "chemical_potentials_from_elements_at_0_K_eV": {"Ca": -5.7, "Zr": -8.96}, "in_equilibrium_with": ["O₂ gas at 1000 K and 1 bar", "solid CaZrO₃ from the Materials Project"]}}, "bader_charges": {"method": "Bader's partition of r²SCAN's density in our DFT code, on VASP's structures and spins, in units of e. They are usually much smaller than formal charges.", "by_the_cell's_charge": {"0": {"guest": 1.59, "atom_that_it_replaces": 2.7, "nearest_neighbours": [{"element": "O", "count": 8, "mean_charge": -1.28, "in_the_perfect_crystal": -1.35}]}, "−2": {"guest": 1.58, "atom_that_it_replaces": 2.7, "nearest_neighbours": [{"element": "O", "count": 8, "mean_charge": -1.37, "in_the_perfect_crystal": -1.35}]}}}, "second_code": {"method": "Our DFT code repeated the stable states in r²SCAN as single points on VASP's structures and spins, with its own PAW files and its own energies of the elements. It then searched each for a lower electronic state, with the spin free and the atoms held. The structures, the band edges, any change in a larger supercell and any hydrogen-like estimate are taken from the first calculation, so those aren't checked.", "levels_above_valence_band": {"(0/−2)": {"VASP_eV": 1.5, "dft_eV": 1.51, "difference_as_percent_of_the_gap": 0.3}}, "formation_energy_from_the_elements_in_mid_gap": {"VASP_eV": 3.32, "dft_eV": 3.23, "difference_as_percent": -2.9}, "search_by_charge": {"0": "It found no state more than 0.05 eV lower.", "−2": "It found no state more than 0.05 eV lower."}}}, "HSE06": {"method": {"name": "HSE06 supercell at one k-point, with the atoms relaxed from where r²SCAN left them after a search in PBEsol, and corrected for its size, with r²SCAN's changes of energy in a larger supercell of 144 atoms", "program": "Our DFT code, after the semilocal runs in VASP 6.6.1, with our own scripts for the search, the relaxations and the size correction", "known_error": "As it's run here, against 18 measured levels of s and p elements on a site (13 in Si or Ge), this method was 0.08 eV off on average, or 9% of the gap (36% at worst), and mostly too high, where guessing mid-gap is 32% off. That passed our mark. The tests of the method as it's run here weren't blind: the calculation, and our rules for which values count, were refined after results on those cases had been seen, though nothing was fitted to them."}, "values": {"host_band_gap_eV": 5.71, "stable_charges": [0, -2], "further_charges_may_be_stable": true, "transition_levels": [{"charges": "0/-2", "above_valence_band_eV": 1.63, "below_conduction_band_eV": 4.07}]}}, "DD-RSH-CAM": {"method": {"name": "DD-RSH-CAM supercell at one k-point, with the atoms relaxed from where r²SCAN left them after a search in PBEsol, and corrected for its size, with r²SCAN's changes of energy in a larger supercell of 144 atoms", "program": "Our DFT code, after the semilocal runs in VASP 6.6.1, with our own scripts for the search, the relaxations and the size correction", "known_error": "As it's run here, against 16 measured levels of s and p elements on a site (13 in Si or Ge), this method was 0.10 eV off on average, or 10% of the gap (42% at worst), and mostly too high, where guessing mid-gap is 31% off. That passed our mark. It gave no value for 2 more. The tests of the method as it's run here weren't blind: the calculation, and our rules for which values count, were refined after results on those cases had been seen, though nothing was fitted to them."}, "values": {"host_band_gap_eV": 6.64, "stable_charges": [0, -2], "further_charges_may_be_stable": true, "transition_levels": [{"charges": "0/-2", "above_valence_band_eV": 2.29, "below_conduction_band_eV": 4.35}]}}}, "formation_energy_from_the_elements_in_mid_gap": {"about": "The guest comes from its element at 0 K, and any atom that it replaces returns to its own, so no compound limits their chemical potentials. The Fermi level is in the middle of HSE06's gap, and each method has its own lowest charge there. The elements have r²SCAN's structures and magnetic orders in each method, but for weak moments and moves worth under 0.05 eV, and any change that r²SCAN found in a larger supercell is added in each. Unless it's noted otherwise, the r²SCAN and rev-vdW-DF2 values are VASP's, shifted by our DFT code's difference from it on single points in r²SCAN. The HSE06 value comes from the same code and supercells as its levels, with no dispersion forces. The rev-vdW-DF2 value comes from single points in VASP on r²SCAN's structures and spins, at each charge within 0.5 eV of the lowest in r²SCAN. HSE06's and rev-vdW-DF2's formation energies haven't been checked against measurements. HSE06's value rests on elemental Zr, and a hybrid is poorly suited to a metal with partly filled d bands.", "r²SCAN": {"program": "VASP, shifted towards our DFT code", "charge": -2, "energy_eV": 3.23}, "HSE06": {"program": "our DFT code", "charge": -2, "energy_eV": 3.35, "by_charge_with_fermi_level_at_valence_band_top_eV": {"0": 5.79, "−2": 9.06}}, "rev-vdW-DF2": {"program": "VASP, shifted towards our DFT code", "charge": -2, "energy_eV": 2.74}, "agreement": {"on_the_sign": "they agree", "spread_eV": 0.61, "spread_as_percent_of_the_mean_size": 20}}, "explaining_quantities": {"about": "These are for the first supercell, and the charges that came out stable, except those whose energy is only an estimate. Each functional relaxes from the last one's structure, and stops once it's predicted to gain under 8 meV more (16 in r²SCAN, after its first step), so distances may be a few hundredths of an Å off its own minimum, or still the last one's. One k-point can split bonds that should be equal, by as much as 6% for a soft centre in a narrow gap, and so a splitting of that size doesn't show a real distortion. A guest's move off its site may be false too. Orbitals are Kohn–Sham ones at the supercell's one k-point, which misses the band edges, and count from that functional's own valence-band top with no correction for the cell's charge, so they aren't transition levels. The nearest atoms needn't all be bonded.", "host_band_edges_on_r²SCAN's_structure_with_the_mean_potentials_aligned": {"r²SCAN": {"valence_band_top_eV": 0.0, "conduction_band_bottom_eV": 4.59}, "HSE06": {"valence_band_top_eV": -0.72, "conduction_band_bottom_eV": 4.99}}, "host_static_permittivity_in_r²SCAN_principal_values": [18.0, 76.2, 76.2], "r²SCAN": {"moments_and_shares": "within VASP's atomic spheres", "nearest_atoms_of_the_replaced_atom_Å": {"O": [2.08, 2.08, 2.08, 2.08, 2.39, 2.39, 2.39, 2.39]}, "by_charge": {"0": {"nearest_atoms_Å": {"O": [2.25, 2.28, 2.29, 2.41, 2.44, 2.5, 2.53]}, "guest_off_its_site_Å": 0.09, "largest_move_of_a_host_atom_Å": 1.13, "the_cell's_moment_μB": 0, "highest_filled_orbital": {"eV": 0.02, "percent_on_the_guest": 0}, "lowest_empty_orbital": {"eV": 4.21, "percent_on_the_guest": 1}}, "-2": {"no_atom_moved_in_this_functional": true, "nearest_atoms_Å": {"O": [2.27, 2.27, 2.47, 2.47, 2.47, 2.47]}, "guest_off_its_site_Å": 0.0, "largest_move_of_a_host_atom_Å": 0.2, "the_cell's_moment_μB": 0, "highest_filled_orbital": {"eV": -0.02, "percent_on_the_guest": 0}, "lowest_empty_orbital": {"eV": 4.74, "percent_on_the_guest": 0}}}}, "HSE06": {"moments_and_shares": "Hirshfeld's and Voronoi's, in our DFT code", "nearest_atoms_of_the_replaced_atom_Å": {"O": [2.07, 2.07, 2.07, 2.07, 2.4, 2.4, 2.4, 2.4]}, "by_charge": {"0": {"nearest_atoms_Å": {"O": [2.28, 2.28, 2.29, 2.42, 2.46, 2.51, 2.55]}, "guest_off_its_site_Å": 0.09, "largest_move_of_a_host_atom_Å": 1.13, "the_cell's_moment_μB": 0, "highest_filled_orbital": {"eV": -0.02, "percent_on_the_guest": 0}, "lowest_empty_orbital": {"eV": 5.74, "percent_on_the_guest": 1}}, "-2": {"nearest_atoms_Å": {"O": [2.27, 2.27, 2.27, 2.27, 2.48, 2.48, 2.48, 2.48]}, "guest_off_its_site_Å": 0.0, "largest_move_of_a_host_atom_Å": 0.21, "the_cell's_moment_μB": 0, "highest_filled_orbital": {"eV": -0.08, "percent_on_the_guest": 0}, "lowest_empty_orbital": {"eV": 5.87, "percent_on_the_guest": 0}}}}, "DD-RSH-CAM": {"moments_and_shares": "Hirshfeld's and Voronoi's, in our DFT code", "nearest_atoms_of_the_replaced_atom_Å": {"O": [2.06, 2.06, 2.06, 2.06, 2.41, 2.41, 2.41, 2.41]}, "by_charge": {"0": {"nearest_atoms_Å": {"O": [2.29, 2.29, 2.29, 2.43, 2.46, 2.52, 2.55]}, "guest_off_its_site_Å": 0.09, "largest_move_of_a_host_atom_Å": 1.13, "the_cell's_moment_μB": 0, "highest_filled_orbital": {"eV": -0.04, "percent_on_the_guest": 0}, "lowest_empty_orbital": {"eV": 6.74, "percent_on_the_guest": 1}}, "-2": {"nearest_atoms_Å": {"O": [2.28, 2.28, 2.28, 2.28, 2.48, 2.48, 2.48, 2.49]}, "guest_off_its_site_Å": 0.0, "largest_move_of_a_host_atom_Å": 0.23, "the_cell's_moment_μB": 0, "highest_filled_orbital": {"eV": -0.07, "percent_on_the_guest": 0}, "lowest_empty_orbital": {"eV": 6.82, "percent_on_the_guest": 0}}}}}, "structure": {"host": {"relaxed_in": "r²SCAN", "relaxed_by": "our DFT code", "origin_choice": 2, "cell": {"a": 3.601, "c": 5.227}, "sites": [["Zr", "2a", 0.75, 0.25, 0.75], ["O", "4d", 0.25, 0.25, 0.0532]], "starting_structure": "a calculated one from the Materials Project"}, "defect_in_r²SCAN": {"supercell_vectors_Å": [[3.601, 7.202, -5.227], [3.601, 7.202, 5.227], [7.202, -3.601, -5.227]], "the_16_nearest_atoms_from_the_guest_by_charge_Å": {"0": [["O", -0.08, 1.93, 1.16], ["O", -1.97, -0.03, -1.11], ["O", 1.9, 0.06, -1.24], ["O", -0.11, -1.95, 1.19], ["O", 1.88, -0.08, 1.51], ["O", -0.05, -1.87, -1.57], ["O", -0.03, 1.95, -1.57], ["O", -1.98, 0.05, 1.57], ["O", -2.02, 0.01, -2.58], ["Zr", 1.7, 1.7, 2.55], ["Zr", 1.71, -1.63, -2.61], ["Zr", -0.09, -3.53, -0.03], ["Zr", 3.54, -0.05, -0.01], ["Zr", -0.03, 3.6, -0.01], ["Zr", 1.75, -1.85, 2.59], ["Zr", -1.84, -1.77, 2.6]], "-2": [["O", 1.93, 0.01, -1.18], ["O", 0.0, 1.93, 1.18], ["O", 0.0, -1.93, 1.18], ["O", -1.93, 0.0, -1.18], ["O", 1.89, -0.01, 1.59], ["O", 0.0, -1.89, -1.59], ["O", -0.01, 1.89, -1.59], ["O", -1.89, 0.01, 1.59], ["Zr", 0.01, 3.56, -0.01], ["Zr", 3.56, -0.02, 0.01], ["Zr", -0.02, -3.56, -0.01], ["Zr", -3.57, 0.02, 0.0], ["Zr", 1.75, 1.79, 2.61], ["Zr", -1.76, -1.8, 2.62], ["Zr", 1.79, -1.75, -2.63], ["Zr", 1.8, 1.8, -2.59]]}}}, "notes": {"on all the methods": ["Charges from 0 to −2 were calculated, in a supercell of 60 atoms whose images lie 9.6 Å apart. There, at one mean-value k-point, away from Γ, VASP relaxed 41 defect structures with PBEsol, and then, with r²SCAN, the best at each charge that the defect held. A relaxation stops, often at its first step in the second functional, once it is predicted to gain under 4 meV more in the first or 8 meV in the second (16 after its first step), and that gain is counted. One that runs out of steps may have up to 50 meV left. The size correction (after Kumagai and Oba) uses a static permittivity of 18 to 76 by axis. Of the structures in PBEsol, 16 began from random distortions, at charges of 0 and −2, and ten of these came to no usable end. Where PBEsol left other forms near the best there, the lowest few were relaxed in r²SCAN too. Next, one in PBEsol began from the best structure of a nearby charge. Last, at 0, nine in PBEsol began with two of the host's O atoms joined, which led to a lower state at a charge of 0. That stage, with its finds carried to nearby charges, lowered the first supercell's own state by 0.57 eV at 0.", "No run was made at a positive charge, since the search stops where PBEsol shows no level of the defect's own for more holes, so such a state isn't ruled out.", "This Ca has no valence electron left to give once the defect's charge is −2, so at 0 the further holes are on the host's atoms.", "Only the nearest neighbours are listed, so longer bonds may be left out.", "Every value leaves out spin–orbit coupling, which in r²SCAN hardly changes the host's gap.", "The host was relaxed with its symmetry kept. On a coarser k-mesh that both codes took, VASP's gap with the supercell's PAW files differs from our DFT code's in HSE06 by +0.002 eV (+0.0%), and in DD-RSH-CAM by +0.007 eV (+0.1%).", "DD-RSH-CAM's share of exact exchange comes from the electronic permittivity in r²SCAN, and wasn't made self-consistent. Fitted to the screening in the random-phase approximation on r²SCAN's bands, its inverse range is 1.49 Å⁻¹.", "The search can still miss a lower structure. In 91 settled defects of a random sample, twelve further random starting structures at each charge that they held lowered the least energy at some Fermi level by over 0.1 eV in 11, in r²SCAN's first supercell. The median of those falls was 0.4 eV (17% of the gap), and the largest 1.9 eV. Counting unstable charges too, 27 of 424 states fell by over 0.1 eV. This record's values include no such further random structures.", "To scale any error here, 0.1 eV is 1.8% of this crystal's gap in HSE06. The tests and other runs of ours that the methods' notes cite mostly used earlier builds of the programs."], "on r²SCAN": ["Aligned by the mean electrostatic potential, HSE06's valence-band top lies 0.72 eV below r²SCAN's, and its conduction-band bottom 0.40 eV above r²SCAN's, whose gap is 4.59 eV with the supercell's settings. Unless it is said below, a deep level stays put while those edges move, so its depth changes by that edge's shift.", "With r²SCAN, VASP also relaxed the states that are stable or nearly so in a larger supercell, of 144 atoms whose images lie 12.7 Å apart, and corrected them likewise. That changed their energies by −0.05 eV at 0 and +0.08 eV at −2. The results include those changes, while the structures are the first cell's. Any other charge takes the change of the nearest one that was repeated. Counting from the valence-band top, the first cell alone gave (0/−2) at 1.43 eV.", "The level (0/−2) takes more than one electron at once (negative U), and there the charge −1 lies 0.57 eV higher with its hole self-trapped (and its self-interaction taken out).", "At a charge of 0, it has 8 O at 2.25 to 2.53 Å, where Zr had 8 O at 2.07 to 2.40 Å, and one O atom has moved 1.1 Å towards the defect's site, and two O have formed a bond of 1.47 Å.", "These further numbers aren't settled. The distortion that traps the hole costs 1.51 eV, so that its light would peak at 3.27 eV.", "With the Fermi level at the valence-band top, the formation energy is 4.75 eV at a charge of −1. By these runs that charge is never stable.", "O₂ is taken as no richer than at 1000 K and 1 bar, and all else is at 0 K. With the Fermi level less than 2.87 eV below the conduction-band bottom its energy is below zero, so it would form until it had pushed the Fermi level back.", "HSE06 often makes so wide a gap too narrow, by a few tenths of an eV or, in the widest, by over 2 eV, so levels may lie further from one edge or both than is given, and one just inside the true gap may be missed. The edges' error also passes into the formation energies of charged states, and of those with a shallow or localised carrier.", "The chemical potentials rest on energies at 0 K in r²SCAN, by our DFT code, of the elements, the host and any competing phases, each relaxed within its symmetry and searched for lower magnetic states in small cells. Those phases were picked from lists of known and predicted crystals by earlier calculations and learned potentials' estimates, so one may have been missed. Unmeasured cells that seem to be only the host with a little of the guest weren't counted.", "By these energies, which may misrank them, this crystal lies at least 27 meV per atom above another form of its formula. Competing phases that are at least four fifths that formula were raised by as much for that part of their atoms, or that difference would count many times over.", "Between the charges 0 and −2 this Ca's Bader charge changes by only 0.01 e, so the carriers that make that difference probably lie mostly on the host's atoms."], "on HSE06": ["Our DFT code then relaxed the perfect cell and three of the defect's structures in HSE06, on the same lattice. The perfect cell's atoms moved by up to 0.02 Å, which gained 0.02 eV, and the defect's structures were given the same moves beforehand. The valence-band top and the gap of 5.71 eV are HSE06's by our DFT code for the crystal's own cell, whose atoms were relaxed likewise, but on a k-mesh and with its symmetry kept. That hardly changed the gap.", "At each structure's end our DFT code searched for a lower electronic state, with the net spin free. The atoms were held in that search, so it can miss a state that is lower only once they have moved. For the states that count it found none more than 0.03 eV lower.", "With r²SCAN, VASP also relaxed the states that are stable or nearly so in a larger supercell, of 144 atoms whose images lie 12.7 Å apart, and corrected them likewise. That changed their energies by −0.05 eV at 0 and +0.08 eV at −2. HSE06 wasn't run in that cell, and its energies at those charges are given the same changes. Any other charge takes the change of the nearest one that was repeated.", "As the Fermi level rises through the gap, the defect's charge goes from 0 to −2. (0/−2) lies 1.63 eV above the valence-band top and 4.07 eV below the conduction-band bottom. It takes more than one electron at once (negative U), and there the charge −1 lies 0.82 eV higher. No positive state was found to be stable in the gap.", "Counting from the valence-band top, the study from r²SCAN's energies, in the same gap, has (0/−2) at 1.50 eV.", "At a charge of −2, it has 8 O at 2.27 to 2.48 Å, where Zr had 8 O at 2.07 to 2.41 Å.", "The defect's own relaxation in HSE06 gained 0.04 eV at 0, 0.03 eV at −1 and 0.01 eV at −2.", "HSE06 often makes so wide a gap too narrow, by a few tenths of an eV or, in the widest, by over 2 eV, so levels may lie further from one edge or both than is given, and one just inside the true gap may be missed."], "on DD-RSH-CAM": ["Our DFT code then relaxed the perfect cell and three of the defect's structures in DD-RSH-CAM, on the same lattice. The perfect cell's atoms moved by up to 0.03 Å, which gained 0.08 eV, and the defect's structures were given the same moves beforehand. The valence-band top and the gap of 6.64 eV are DD-RSH-CAM's by our DFT code for the crystal's own cell, whose atoms were relaxed likewise, but on a k-mesh and with its symmetry kept. That widened the gap by 0.03 eV. DD-RSH-CAM's share of exact exchange falls from 100% at short range to 20% at long range, which is the inverse of the crystal's electronic permittivity, and is half way between at 0.3 Å. Where a band edge is made of d levels whose shell isn't full, DD-RSH-CAM's gap can be far too wide: by 1 to 3 eV in the monoxides from MnO to NiO (Liu et al., 2020, J. Phys.: Condens. Matter 32, 015502). In our tests it is 0.7 eV too wide in TiO₂, whose shell is empty, and in LiCoO₂, whose cobalt has no moment, it is 6.5 eV where HSE06 gives 4.2.", "At each structure's end our DFT code searched for a lower electronic state, with the net spin free. The atoms were held in that search, so it can miss a state that is lower only once they have moved. For the states that count it found none more than 0.03 eV lower.", "With r²SCAN, VASP also relaxed the states that are stable or nearly so in a larger supercell, of 144 atoms whose images lie 12.7 Å apart, and corrected them likewise. That changed their energies by −0.05 eV at 0 and +0.08 eV at −2. DD-RSH-CAM wasn't run in that cell, and its energies at those charges are given the same changes. Any other charge takes the change of the nearest one that was repeated.", "As the Fermi level rises through the gap, the defect's charge goes from 0 to −2. (0/−2) lies 2.29 eV above the valence-band top and 4.35 eV below the conduction-band bottom. It takes more than one electron at once (negative U), and there the charge −1 lies 0.78 eV higher. No positive state was found to be stable in the gap.", "Counting from the valence-band top, the study from r²SCAN's energies, in HSE06's gap of 5.7 eV, has (0/−2) at 1.50 eV. That puts (0/−2) 4.21 eV below HSE06's conduction-band bottom.", "At a charge of −2, it has 8 O at 2.28 to 2.49 Å, where Zr had 8 O at 2.06 to 2.42 Å.", "The defect's own relaxation in DD-RSH-CAM gained 0.09 eV at 0, 0.05 eV at −1 and 0.02 eV at −2."]}, "run_times": ["HSE06 single point, with a search for lower states, in our DFT code (60 atoms): 186 s on 8 vCPUs (AMD EPYC).", "HSE06 relaxation, with a search for lower states, in our DFT code, 4 runs (60 atoms): 112 to 832 s each on 8 vCPUs (AMD EPYC, Intel Xeon).", "HSE06 band edges of the host in our DFT code (6 atoms): 7 s on 16 vCPUs (AMD EPYC).", "HSE06 relaxation of the host's own cell in our DFT code (6 atoms): 18 s on 8 vCPUs (AMD EPYC).", "HSE06 band edges of the host in our DFT code (6 atoms): 16 s on 8 vCPUs (AMD EPYC).", "DD-RSH-CAM single point, with a search for lower states, in our DFT code (60 atoms): 276 s on 8 vCPUs (AMD EPYC).", "DD-RSH-CAM relaxation, with a search for lower states, in our DFT code, 4 runs (60 atoms): 160 to 750 s each on 8 vCPUs (AMD EPYC, Intel Xeon).", "DD-RSH-CAM band edges of the host in our DFT code (6 atoms): 8 s on 16 vCPUs (AMD EPYC).", "DD-RSH-CAM relaxation of the host's own cell in our DFT code (6 atoms): 31 s on 8 vCPUs (Intel Xeon).", "DD-RSH-CAM band edges of the host in our DFT code (6 atoms): 13 s on 8 vCPUs (AMD EPYC).", "HSE06 single point of a reference in our DFT code, 2 runs (1 to 2 atoms): 13 to 41 s each on 8 vCPUs (AMD EPYC).", "r²SCAN single point, with a search for lower states, in our DFT code, 3 runs (60 atoms): 25 to 87 s each on 8 vCPUs (AMD EPYC, Intel Xeon).", "r²SCAN single point of a reference in our DFT code, 2 runs (1 to 2 atoms): 3 to 8 s each on 8 vCPUs (AMD EPYC)."]}